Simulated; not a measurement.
{"conductor": "Ag (fcc)", "boundary": "Σ3 (55-1)/(117)[1-10] asymmetric tilt boundary", "disorientation_deg": 60.0, "series": ["The resistance of grain boundaries in Ag (fcc): the misorientation of the (111) twin, on other planes through [1-10]", "The resistance of the Σ3 (55-1)/(117)[1-10] asymmetric tilt boundary in cubic conductors"], "method": "Landauer transmission at zero bias between two semi-infinite perfect crystals, from plane-wave PAW DFT in our DFT code, in r²SCAN, PBEsol and LAK (the meta-GGA of Lebeda, Aschebrock and Kümmel), all on one structure. The junction's potential comes from a slab of 86 atoms, with about 15 Å or more of each crystal, k-points that span 38 Å or more, a Gaussian smearing of 0.1 eV and no search for lower electronic states. Each crystal's potential comes from a bulk run of its own. The plane waves fade out smoothly around 420 eV in r²SCAN, 330 eV in PBEsol and 570 eV in LAK. The conductance per area, G, is averaged over the electrons' energies at 300 K, with the atoms at rest, and is summed over 2,502 inequivalent k-points in r²SCAN, which the program refined. With G₁ and G₂ the perfect crystals' ballistic conductances, the specific resistance is 1/G − (1/G₁ + 1/G₂)/2, a formula that takes the arriving electrons' directions to be randomised. 1 fΩ m² is 10⁻¹⁵ Ω m². In r²SCAN, PBEsol and LAK we left out the program's second self-consistent run, at 300 K and on refined k-points.", "structure_found_by": "The clean boundary is flat, ordered and at 0 K. 1,764 trials on interatomic potentials, ranked by the learned potential PET-MAD, proposed its forms. r²SCAN relaxed the best in a periodic bicrystal, whose boundaries are about 13 Å apart, and this is the lowest that ended soundly, or the simplest that ties with it. It was then set between two perfect crystals at r²SCAN's lattice, which were held at the offset of that bicrystal's grains, and r²SCAN relaxed the 20 Å between them again, in a slab with about 7 Å or more of each.", "tests": "On 15 ordered grain boundaries in 11 conductors, 25 Å of each crystal in the slab changed the resistance by at most 0.5%. Relaxing a region about 10 Å thicker around each of those boundaries changed its resistance by at most 2%. As a second code, SIESTA with TBtrans repeated 200 of our smaller ordered boundaries in PBEsol, on the same structures and by the same formula. Of those, 95 had a guest, and 183 were drawn at random. It gave no result on 2 more. Our DFT code's whole resistance differed from SIESTA's by a median 1.3%, and by at most 20%.", "lab_check": "This method missed its lab check. As a share of what measured polycrystals show for each boundary crossed, which is itself uncertain by up to twofold, the median resistance of clean coincidence boundaries was about 90% in Al, 20% in Cu and 20% in Ni. Against less certain measurements it was about 50% in Au and 80% in Mo. Aluminium's coherent twin resisted 9 times as much as in its one measurement, in each of two programs. Earlier studies by this method missed too, as real boundaries in bulk metals resisted more than the calculated ones.", "doubts": ["Some of these results are doubtful; see the notes after them."], "results": {"r²SCAN": {"specific_resistance_fOhm_m2": 0.105, "conductance_per_fOhm_m2": 0.8088, "perfect_crystal's_ballistic_conductance_per_fOhm_m2": {"lower grain": 0.902, "upper grain": 0.866}, "percent_of_channels_reflected": {"lower grain": 10.4, "upper grain": 6.61}, "percent_that_must_reflect_for_want_of_a_channel_at_the_same_wavevector_of_this_cell": {"lower grain": 6.0, "upper grain": 2.0}, "program's_estimate_of_the_k_sum's_error_in_the_conductance_percent": 0.2}, "PBEsol": {"specific_resistance_fOhm_m2": 0.113, "conductance_per_fOhm_m2": 0.8006, "perfect_crystal's_ballistic_conductance_per_fOhm_m2": {"lower grain": 0.899, "upper grain": 0.863}, "percent_of_channels_reflected": {"lower grain": 11.0, "upper grain": 7.2}, "percent_that_must_reflect_for_want_of_a_channel_at_the_same_wavevector_of_this_cell": {"lower grain": 6.0, "upper grain": 2.0}, "program's_estimate_of_the_k_sum's_error_in_the_conductance_percent": 0.2}, "LAK": {"specific_resistance_fOhm_m2": 0.0998, "conductance_per_fOhm_m2": 0.8118, "perfect_crystal's_ballistic_conductance_per_fOhm_m2": {"lower grain": 0.903, "upper grain": 0.865}, "percent_of_channels_reflected": {"lower grain": 10.1, "upper grain": 6.12}, "percent_that_must_reflect_for_want_of_a_channel_at_the_same_wavevector_of_this_cell": {"lower grain": 6.0, "upper grain": 2.0}, "program's_estimate_of_the_k_sum's_error_in_the_conductance_percent": 0.2}}, "range_across_methods_as_percent_of_their_mean": 12.9, "resistivity_that_one_such_boundary_across_a_line_every_10_nm_would_add_uOhm_cm": {"r²SCAN": 1.05, "PBEsol": 1.13, "LAK": 0.998}, "copper_calculated_likewise": {"boundary": "Σ3 (55-1)/(117)[1-10] asymmetric tilt boundary", "specific_resistance_fOhm_m2": {"r²SCAN": 0.105, "PBEsol": 0.105, "LAK": 0.108}, "this_boundary's_over_that": {"r²SCAN": 1.0, "PBEsol": 1.1, "LAK": 0.92}}, "the_boundary": {"about": "In r²SCAN, for the clean boundary in the periodic bicrystal. A bond joins atoms within 3.5 Å. An atom is disturbed if its neighbours lie, as a root mean square, over a tenth of the shortest bond from their places in either grain.", "lattice_constants_A": [4.105, 4.105, 4.105], "energy_J_m2": 0.319, "excess_volume_A3_per_A2": 0.18, "repeat's_area_A2": 30.1, "the_boundary's_plane_is": "no mirror or glide plane", "disturbed_atoms_per_nm2": 26.6, "net_bonds_missing_per_nm2": 3.3, "shortest_distances_A": {"bicrystal": {"Ag–Ag": 2.78}, "bulk": {"Ag–Ag": 2.9}}}, "its_electrons": {"method": "r²SCAN", "percent_reflected_at_0.15_eV_below_the_Fermi_level_at_it_and_0.15_eV_above": [7.7, 8.5, 9.5], "least_and_most_Bader_charge_e": {"between_the_crystals": {"Ag": [-0.02, 0.01]}, "in_the_lower_crystal": {"Ag": 0.0}}}, "structure": {"repeat_in_the_plane_A": [[2.9027, 0.0, 0.0], [1.4514, 10.3647, 0.0]], "lower_crystal": {"fills_the_heights_below_A": 2.722, "vectors_A": [[-2.9027, 0.0, 0.0], [-1.4514, -10.3647, 0.0], [0.0, 4.0646, 0.5748]], "atoms_A": [["Ag", 0.726, 5.182, 5.884]]}, "atoms_between_A": [["Ag", 3.633, 5.586, 3.007], ["Ag", 3.634, 9.656, 3.583], ["Ag", 2.186, 3.346, 4.159], ["Ag", 2.188, 7.416, 4.733], ["Ag", 0.739, 1.123, 5.317], ["Ag", 0.742, 5.168, 5.872], ["Ag", 3.646, 9.251, 6.452], ["Ag", 2.198, 2.952, 7.055], ["Ag", 2.2, 6.973, 7.598], ["Ag", 0.749, 0.743, 8.194], ["Ag", 0.754, 4.76, 8.777], ["Ag", 3.656, 8.789, 9.261], ["Ag", 2.206, 2.646, 9.99], ["Ag", 2.212, 6.464, 10.509], ["Ag", 0.759, 0.28, 10.956], ["Ag", 3.669, 8.32, 12.035], ["Ag", 0.765, 4.527, 12.095], ["Ag", 2.214, 2.044, 12.717], ["Ag", 2.222, 10.021, 13.715], ["Ag", 2.22, 6.753, 13.897], ["Ag", 2.226, 4.056, 14.643], ["Ag", 2.227, 1.307, 15.445], ["Ag", 3.676, 8.67, 15.764], ["Ag", 3.678, 5.906, 16.338], ["Ag", 0.777, 3.127, 17.029], ["Ag", 0.777, 0.151, 17.585], ["Ag", 2.228, 7.712, 18.103], ["Ag", 2.23, 4.917, 18.714], ["Ag", 2.231, 2.03, 19.277], ["Ag", 3.682, 9.542, 19.872], ["Ag", 3.684, 6.722, 20.436], ["Ag", 0.782, 3.869, 21.003], ["Ag", 0.783, 1.024, 21.581], ["Ag", 2.234, 8.543, 22.169]], "upper_crystal": {"fills_the_heights_above_A": 22.448, "vectors_A": [[2.9027, 0.0, 0.0], [-1.4514, 10.3647, 0.0], [0.0, -2.8452, 0.5748]], "atoms_A": [["Ag", 0.786, 12.408, 19.286]]}}, "notes_on_the_results": {"doubts": ["Few or none of the search's random starts led straight to this form, so a lower one may well exist."]}, "run_times": ["r²SCAN relaxation between two leads, in our DFT code (58 atoms): 103 s on 32 vCPUs (AMD EPYC 9755).", "r²SCAN transmission in our DFT code (86 atoms): 1,956 s on 32 vCPUs (AMD EPYC).", "PBEsol transmission in our DFT code (86 atoms): 2,142 s on 32 vCPUs (Intel Xeon).", "LAK transmission in our DFT code (86 atoms): 5,222 s on 32 vCPUs (Intel Xeon)."]}